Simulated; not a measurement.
{"formula": "K3NaSn3Se8", "space_group": "P4/nbm", "property": "the gap in a hybrid made for molecules, with unscreened exchange at long range", "method": {"name": "a long-range corrected hybrid, starting from the crystal as relaxed in r²SCAN+rVV10", "program": "dft", "settings": {"hybrid": "CAM-B3LYP"}, "run_in": "CAM-B3LYP", "as_run": ["The DFT code calculated the crystal as relaxed in r²SCAN+rVV10, with no atom moved, in CAM-B3LYP, which has 19% exact exchange at short range and 65% at long range, with parameters fitted to molecules."], "in_general": "CAM-B3LYP (Yanai et al., 2004) and LC-ωPBE (Vydrov and Scuseria, 2006) lack a crystal's screening. Spin–orbit coupling and zero-point motion are left out. Allowing for those, in our tests CAM-B3LYP's gaps were 1 to 3 eV too wide in semiconductors and main-group oxides, and LC-ωPBE's 4 to 5, reaching 5 and 7 with partly filled d shells. CAM-B3LYP was within about 1 eV in alkali halides and alkaline-earth fluorides. The DFT code gives the levels and the moments. Our own scripts find the band edges, taking levels between the k-mesh's points from a like hybrid of shorter range."}, "notes": ["The DFT code calculated the crystal as relaxed in r²SCAN+rVV10, with no atom moved, in CAM-B3LYP, which has 19% exact exchange at short range and 65% at long range, with parameters fitted to molecules."], "values": {"band_gap_by_CAM-B3LYP_in_eV": 4.98}, "structure": {"origin_choice": 2, "cell": {"a": 8.1, "c": 13.712}, "sites": [["K", "2a", 0.25, 0.25, 0], ["K", "4g", 0.25, 0.25, 0.2743], ["Na", "2c", 0.75, 0.25, 0], ["Sn", "2d", 0.75, 0.25, 0.5], ["Sn", "4h", 0.75, 0.25, 0.2445], ["Se", "8m", 0.0671, 0.9329, 0.145], ["Se", "8m", 0.0837, 0.9163, 0.6232]], "relaxed_in": "r²SCAN+rVV10", "starting_structure": "a measured one from the Crystallography Open Database"}, "notes_on_the_results": {"notes": ["Band gap (CAM-B3LYP): 4.98 eV, direct, at Γ. r²SCAN+rVV10's own gap is 1.84 eV, and direct."]}, "run_times": {"this_calculation": ["CAM-B3LYP single point (30 atoms, 18 k-points): 3.5 min on 32 vCPUs (AMD EPYC).", "The DFT code, double-range-separated hybrid single point with band energies (30 atoms, 18 k-points, bands at 5 k-points): 4.8 min on 32 vCPUs (AMD EPYC).", "Together these used 4.4 vCPU-hours."]}}